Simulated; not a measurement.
{"title": "H* + H* → H₂(g), with one atom from each of two neighbouring top atoms that aren't dimerised (GeH–H and GeH–H) on H-covered Ge(001)-2×1, strained by −3.0% in its plane", "sort": "recombinative desorption", "process": "epitaxy on Ge from the vapour, or its doping, pretreatment or contamination", "equation": "H* + H* → H₂(g)", "surface": "H-covered Ge(001)-2×1, strained by −3.0% in its plane: rows of dimers, of which one in eight is opened into two units like those of the dihydride. Each dangling bond bears H. The site is two neighbouring top atoms that aren't dimerised (Ge and Ge), which each bear H. Each also has an outer H. In this step one atom leaves each of the two, so that they can dimerise. Both can instead leave one of them, which for H₂ on Si has a far lower barrier, so this needn't be the face's own. In the equation, * marks a group on the surface.", "series": [{"series": "recombinative desorption, as the strain changes (reaction: H* + H* → H₂(g); crystal: Ge; face: (001)-2×1; cover of the other sites: H; with one atom from each of two neighbouring top atoms that aren't dimerised (GeH–H and GeH–H))", "what_changes": "the strain", "here": "strained by −3.0% in its plane"}, {"series": "recombinative desorption, as the crystal changes (reaction: H* + H* → H₂(g); face: (001)-2×1; cover of the other sites: H; site: two neighbouring top atoms that aren't dimerised; strain: strained by −3.0% in its plane)", "what_changes": "the crystal", "here": "Ge, with one atom from each of two neighbouring top atoms that aren't dimerised (GeH–H and GeH–H)"}, {"series": "recombinative desorption, as the site changes (reaction: H* + H* → H₂(g); crystal: Ge; face: (001)-2×1; cover of the other sites: H; strain: strained by −3.0% in its plane)", "what_changes": "the site", "here": "with one atom from each of two neighbouring top atoms that aren't dimerised (GeH–H and GeH–H)"}, {"series": "recombinative desorption, as the reaction changes (crystal: Ge; face: (001)-2×1; cover of the other sites: H; site: two neighbouring top atoms that aren't dimerised; strain: strained by −3.0% in its plane)", "what_changes": "the reaction", "here": "H* + H* → H₂(g), with one atom from each of two neighbouring top atoms that aren't dimerised (GeH–H and GeH–H)"}], "method": {"slab": "The slab has 7 atomic layers, and was built, before its strain, at the bulk's r²SCAN+rVV10 lattice constants. Its lowest two layers are held, as is the underside's ending of H. The top's reconstruction and cover were chosen, and weren't tested against others. For this record DFT relaxed all but the 64 held atoms of the slab's 162 (Ge₁₁₂H₅₀), in a periodic cell of 15.52 by 15.52 Å at 90° (2.41 nm²) that is 30 Å high.", "dft": "Plane-wave PAW DFT in our DFT code, with a cutoff of 510 eV (around which the plane waves fade out), the single k-point (0.25, 0.25), Gaussian smearing of 0.02 eV and a dipole correction. Each gas is one molecule in a box, at the same cutoff. Structures were converged on r²SCAN+rVV10's own forces, to 0.03 eV/Å unless a doubt says otherwise, by our optimiser, in which a learned potential only chooses the next point. Each energy is then a single point with a search for lower electronic states, magnetic ones included. The values in HSE06-D3(BJ), rev-vdW-DF2 and RPBE are such single points on r²SCAN+rVV10's structures, and not those methods' own minima or saddles. RPBE has no dispersion term, so can put a state that dispersion binds, as it does a large adsorbed molecule, far too high.", "search": "Paths were searched with the potential PET-MAD (PET-MAD-S 1.6, learned from r²SCAN without spin), with D3(BJ) added. From 1 choice of reacting atoms it relaxed 95 poses with the bonds half made, tried to climb from 1 of them to saddles, and drove the bonds from 10 other starts, and found 11 paths, repeats included. One of the lowest paths was then tried in DFT. Each saddle has a negative curvature in DFT, and was followed down on both sides. A lower path, or another reaction altogether, may exist.", "clusters": "A value “on a cluster” is the slab's in HSE06-D3(BJ), plus the named method's less HSE06-D3(BJ)'s on H16Ge9, which is cut from each structure around the reacting atoms, with H on its 12 cut bonds. A gas is its own cluster. Those runs are our DFT code's, all-electron and scalar-relativistic, with the functionals in x2c-TZVPPall with added diffuse functions, and with no counterpoise correction. Whatever the cluster leaves out, such as most of a molecule's binding by dispersion, stays the hybrid's.", "zero_point_terms": "They are harmonic, from the vibrations of 10 atoms at and around the reacting bonds, with all the others held. Each is for r²SCAN+rVV10's own states, and needn't suit a method whose value is between others."}, "known_errors": ["This sort of step missed our check against measurements. Against 6 measured barriers to the desorption of H₂ from Si, Ge and diamond, and of HCl and HBr from Ge, with zero-point terms added and the lowest of our mechanisms for each, r²SCAN+rVV10 was off by 0.33 eV on average (15% of their mean size), and too high in 4. On the same structures the error was 0.34 eV (15%) in HSE06-D3(BJ), 0.43 eV (19%) in rev-vdW-DF2, 0.49 eV (21%) in RPBE. Of 8 differences over 0.3 eV between those cases, r²SCAN+rVV10 had the right sign in 8, and was off by 0.63 eV (39%) on average. Most of the references rest on desorption peaks with an assumed prefactor, and are uncertain by about 15%. The largest misses, on diamond, are each for one mechanism. ", "In 94 random steps of this kind, a second search with two to four times the tries found a path more than 0.1 eV lower, or one with no barrier, in 6, where barriers averaged 1.0 eV. Six slower ones hadn't ended, and neither search can find a mechanism that wasn't among its routes.", "On our structures, mostly of non-metals, VASP's single points repeated 133 of r²SCAN+rVV10's barriers to 0.008 eV on average (1% of their mean size), and 159 reaction energies to 0.012 eV (1%). A finer k-mesh moved such values by under 0.01 eV on average (under 1%), and by 0.17 eV at most.", "Energies are electronic ones, extrapolated to no smearing, with no zero-point, thermal or entropy terms and no spin–orbit coupling. They hold for this slab and coverage, and the slab's size wasn't varied for this case."], "reacting_bonds": {"site_and_mechanism": "the two groups join and leave", "bonds_to_form": ["H161–H162"], "bonds_to_break": ["Ge11–H161", "Ge12–H162"], "pairs_that_the_search_drew_together": ["Ge11–Ge12"]}, "outcome": "One saddle was found on the path.", "values": [{"quantity": "barrier", "definition": "The energy of the saddle less that of the surface before the step.", "eV": {"r²SCAN+rVV10": 2.13, "HSE06-D3(BJ)": 2.16, "rev-vdW-DF2": 1.88, "RPBE": 1.88, "ωB97M-V on a cluster": null}, "agreement": "The slab's 3 methods with dispersion span 0.28 eV, or 13% of r²SCAN+rVV10's value.", "zero_point_term_to_add_eV": {"r²SCAN+rVV10": -0.14}}, {"quantity": "reverse barrier", "definition": "The energy of the saddle less that of the path's end.", "eV": {"r²SCAN+rVV10": 2.19, "HSE06-D3(BJ)": 2.2, "rev-vdW-DF2": 2.04, "RPBE": 2.24, "ωB97M-V on a cluster": null}, "agreement": "The slab's 3 methods with dispersion span 0.16 eV, or 7% of r²SCAN+rVV10's value.", "zero_point_term_to_add_eV": {"r²SCAN+rVV10": -0.04}}, {"quantity": "reaction energy", "definition": "The energy of the products apart less that of the surface before the step. It's negative where the step releases energy. The surface after was relaxed from this path's end, and may not be in its lowest form.", "eV": {"r²SCAN+rVV10": -0.06, "HSE06-D3(BJ)": -0.02, "rev-vdW-DF2": -0.14, "RPBE": -0.34, "ωB97M-V on a cluster": 0.03}, "agreement": "The slab's 3 methods with dispersion agree on the sign, and span 0.12 eV. RPBE, without dispersion, has the same sign as r²SCAN+rVV10.", "zero_point_term_to_add_eV": {"r²SCAN+rVV10": -0.13}}, {"quantity": "reaction energy before anything leaves", "definition": "The energy of the path's end less that of the surface before the step.", "eV": {"r²SCAN+rVV10": -0.07, "HSE06-D3(BJ)": -0.04, "rev-vdW-DF2": -0.16, "RPBE": -0.36, "ωB97M-V on a cluster": 0.01}, "agreement": "The slab's 3 methods with dispersion agree on the sign, and span 0.12 eV. RPBE, without dispersion, has the same sign as r²SCAN+rVV10.", "zero_point_term_to_add_eV": {"r²SCAN+rVV10": -0.1}}, {"quantity": "desorption energy of what leaves", "definition": "The energy of the products apart less that of the path's end. It includes the surface's relaxation afterwards, and no barrier to it was searched for.", "eV": {"r²SCAN+rVV10": 0.01, "HSE06-D3(BJ)": 0.02, "rev-vdW-DF2": 0.02, "RPBE": 0.02, "ωB97M-V on a cluster": 0.02}, "agreement": "The slab's 3 methods with dispersion agree on the sign, and span 0.01 eV.", "zero_point_term_to_add_eV": {"r²SCAN+rVV10": -0.03}}], "rate_constants": {"about": "log₁₀ of rates in s⁻¹ over one saddle at one site, by harmonic transition-state theory. Each takes its method's energies, and r²SCAN+rVV10's quantum vibrations of the atoms that the zero-point terms cover, with those under 50 cm⁻¹ raised to that. The spread is that of the methods with dispersion. It isn't the whole error, since tunnelling, other paths, anharmonic motion and the other atoms' entropy are left out. None is given where a barrier is too low for the theory, or from a molecule that the method binds by under 3kT. They haven't been checked against measurements, and aren't rates of growth or etching.", "tables": [{"of": "From the surface before the step over the saddle.", "rates": [{"celsius": 300, "log10_per_second": {"r²SCAN+rVV10": -2.9, "HSE06-D3(BJ)": -3.2, "rev-vdW-DF2": -0.7, "RPBE": -0.7}, "spread_in_decades": 2.5}, {"celsius": 400, "log10_per_second": {"r²SCAN+rVV10": -0.1, "HSE06-D3(BJ)": -0.4, "rev-vdW-DF2": 1.7, "RPBE": 1.8}, "spread_in_decades": 2.1}, {"celsius": 500, "log10_per_second": {"r²SCAN+rVV10": 1.9, "HSE06-D3(BJ)": 1.7, "rev-vdW-DF2": 3.6, "RPBE": 3.6}, "spread_in_decades": 1.9}]}]}, "notes": ["ωB97M-V on a cluster gave no energy for the saddle. A closed shell or a doublet on the cluster can't stand for the slab's spin."], "states": {"about": "All of these are r²SCAN+rVV10's, unless a key names another method. An atom's number is its place in the cell, and a bonded neighbour is any atom within about 1.3 times the sum of the covalent radii, which at a saddle can be a mere contact. Energies count from the surface before the step, with any arriving gas far away. An imaginary wavenumber is from DFT's curvature along a direction that the optimiser's model gave, so its size is a lower limit. Stiff vibrations are the harmonic ones above 1300 cm⁻¹, of the atoms around the reacting bonds alone. Bader's charges are left out where their basins were doubtful, and on a slab with covalent bonds between like atoms, where their signs can mislead. Löwdin's are on another scale, and are too positive by the electrons that their orbitals miss, as their mean shows. Atoms' moments are Hirshfeld's. A slab's gap and edges are those of the whole thin slab at its k-points, surface states and underside included, so they aren't the material's own. Those points omit Γ, so they can overstate even the slab's gap, and serve only to compare states. Where a molecule has no bound empty level, its LUMO is a state of its box. The dipole is the whole cell's, and is positive where its positive end is on top.", "in_order": [{"state": "the surface before the step", "is": "a minimum", "energy_eV": 0.0, "lengths_Å": {"H161–H162": 2.23, "Ge11–H161": 1.53, "Ge12–H162": 1.53, "Ge11–Ge12": 4.2}, "stiff_vibrations_per_cm": [2077, 2078, 2099, 2113], "bonded_neighbours_Å": {"Ge11": "H161 1.53, H145 1.53, Ge23 2.41, Ge27 2.41", "Ge12": "H162 1.53, H146 1.53, Ge28 2.41, Ge24 2.41", "H161": "Ge11 1.53", "H162": "Ge12 1.53"}, "loewdin_charges_e": {"Ge11": 0.17, "Ge12": 0.17, "H161": -0.03, "H162": -0.03, "mean of all atoms": 0.03}, "gap_eV": {"r²SCAN+rVV10": 1.8, "HSE06-D3(BJ)": 2.2}, "band_edges_from_the_vacuum_eV": {"r²SCAN+rVV10": {"highest_filled": -4.94, "lowest_empty": -3.14}, "HSE06-D3(BJ)": {"highest_filled": -5.12, "lowest_empty": -2.92}}, "dipole_e_Å": 0.25}, {"state": "the path's start", "is": "a minimum", "energy_eV": 0.0, "lengths_Å": {"H161–H162": 2.21, "Ge11–H161": 1.53, "Ge12–H162": 1.53, "Ge11–Ge12": 4.2}}, {"state": "the saddle", "is": "a saddle", "energy_eV": 2.13, "lengths_Å": {"H161–H162": 0.77, "Ge11–H161": 2.56, "Ge12–H162": 2.56, "Ge11–Ge12": 4.26}, "angles_deg": {"Ge11–H161–H162": 133, "Ge12–H162–H161": 133}, "imaginary_wavenumber_per_cm": 379, "stiff_vibrations_per_cm": [1978, 1983, 3838], "bonded_neighbours_Å": {"Ge11": "H145 1.55, Ge23 2.41, Ge27 2.41", "Ge12": "H146 1.55, Ge24 2.41, Ge28 2.41", "H161": "H162 0.77", "H162": "H161 0.77"}, "loewdin_charges_e": {"Ge11": 0.08, "Ge12": 0.08, "H161": 0.02, "H162": 0.02, "mean of all atoms": 0.03}, "moments_muB": {"cell": 0.0, "Ge11": 0.49, "Ge12": -0.49}, "gap_eV": {"r²SCAN+rVV10": 0.93, "HSE06-D3(BJ)": 1.28}, "dipole_e_Å": 0.22}, {"state": "the path's end", "is": "a minimum", "energy_eV": -0.07, "lengths_Å": {"H161–H162": 0.74, "Ge11–H161": 4.81, "Ge12–H162": 4.79, "Ge11–Ge12": 2.48}, "stiff_vibrations_per_cm": [2056, 2061, 4428], "bonded_neighbours_Å": {"Ge11": "H145 1.54, Ge23 2.42, Ge27 2.42, Ge12 2.48", "Ge12": "H146 1.54, Ge28 2.42, Ge24 2.42, Ge11 2.48", "H161": "H162 0.74", "H162": "H161 0.74"}, "loewdin_charges_e": {"Ge11": 0.1, "Ge12": 0.1, "H161": 0.04, "H162": 0.04, "mean of all atoms": 0.03}, "gap_eV": {"r²SCAN+rVV10": 1.77, "HSE06-D3(BJ)": 2.16}, "dipole_e_Å": 0.25}, {"state": "the surface after the step", "is": "a minimum", "lengths_Å": {"Ge11–Ge12": 2.48}, "stiff_vibrations_per_cm": [2055, 2061], "bonded_neighbours_Å": {"Ge11": "H145 1.54, Ge23 2.41, Ge27 2.42, Ge12 2.48", "Ge12": "H146 1.54, Ge24 2.42, Ge28 2.42, Ge11 2.48"}, "loewdin_charges_e": {"Ge11": 0.1, "Ge12": 0.1, "mean of all atoms": 0.03}, "gap_eV": {"r²SCAN+rVV10": 1.77, "HSE06-D3(BJ)": 2.17}, "band_edges_from_the_vacuum_eV": {"r²SCAN+rVV10": {"highest_filled": -4.94, "lowest_empty": -3.17}, "HSE06-D3(BJ)": {"highest_filled": -5.12, "lowest_empty": -2.95}}, "dipole_e_Å": 0.25}, {"state": "the leaving gas", "is": "a molecule of H₂", "lengths_Å": {"H161–H162": 0.74}, "stiff_vibrations_per_cm": [4429], "bonded_neighbours_Å": {"H161": "H162 0.74", "H162": "H161 0.74"}, "loewdin_charges_e": {"H161": 0.04, "H162": 0.04, "mean of all atoms": 0.04}, "homo_lumo_gap_eV": {"r²SCAN+rVV10": 10.91, "HSE06-D3(BJ)": 11.49}}]}, "structures": {"about": "Positions in Å of the reacting groups and the atoms that hold them, with the vacuum along +z. The slab is periodic in its plane, so two bonded atoms may be printed a cell apart. The minima and saddles are r²SCAN+rVV10's.", "the path's start": "Ge11 7.60 7.76 15.66; Ge12 11.80 7.76 15.66; Ge23 7.81 5.82 14.25; Ge24 11.59 5.82 14.25; Ge27 7.81 9.70 14.25; Ge28 11.59 9.70 14.25; H145 6.19 7.76 16.28; H146 13.21 7.76 16.27; H161 8.60 7.76 16.81; H162 10.81 7.76 16.82", "the saddle": "Ge11 7.57 7.76 15.66; Ge12 11.83 7.76 15.67; Ge23 7.82 5.81 14.26; Ge24 11.59 5.82 14.26; Ge27 7.81 9.71 14.26; Ge28 11.59 9.70 14.26; H145 6.11 7.75 16.17; H146 13.31 7.76 16.14; H161 9.31 7.74 17.53; H162 10.07 7.74 17.54", "the path's end": "Ge11 8.46 7.76 15.55; Ge12 10.94 7.76 15.55; Ge23 7.86 5.82 14.25; Ge24 11.55 5.82 14.25; Ge27 7.86 9.70 14.25; Ge28 11.55 9.70 14.25; H145 7.88 7.76 16.97; H146 11.52 7.76 16.97; H161 9.35 7.80 20.28; H162 10.09 7.80 20.26"}, "run_times": ["relaxations with the learned potential PET-MAD and D3(BJ) (162 atoms): 22 s on 8 vCPUs (AMD EPYC).", "search for the step's paths with the learned potential PET-MAD and D3(BJ) (162 atoms): 1,004 s on 16 vCPUs (AMD EPYC).", "r²SCAN+rVV10 relaxation in our DFT code, with the learned potential PET-MAD choosing the steps, 2 runs (160 to 162 atoms): 98 to 108 s each on 16 vCPUs (AMD EPYC).", "r²SCAN+rVV10 single point in our DFT code, with a search for lower electronic states, 6 runs (160 to 162 atoms): 222 to 867 s each on 16 vCPUs (AMD EPYC, Intel Xeon 6975P-C).", "r²SCAN+rVV10 search for saddles and their ends in our DFT code, with the learned potential PET-MAD choosing the steps (162 atoms): 6,694 s on 16 vCPUs (Intel Xeon).", "r²SCAN+rVV10 relaxation of a molecule in our DFT code, with the learned potential PET-MAD choosing the steps (2 atoms): 42 s on 8 vCPUs (Intel Xeon).", "r²SCAN+rVV10 single point of a molecule in our DFT code, with a search for lower electronic states (2 atoms): 49 s on 8 vCPUs (Intel Xeon).", "rev-vdW-DF2 single point of a molecule in our DFT code, with a search for lower electronic states (2 atoms): 26 s on 8 vCPUs (Intel Xeon).", "RPBE single point of a molecule in our DFT code, with a search for lower electronic states (2 atoms): 15 s on 8 vCPUs (Intel Xeon).", "HSE06-D3(BJ) single point of a molecule in our DFT code, with a search for lower electronic states (2 atoms): 23 s on 8 vCPUs (AMD EPYC 9755).", "rev-vdW-DF2 single point in our DFT code, with a search for lower electronic states (162 atoms): 231 s on 16 vCPUs (Intel Xeon).", "RPBE single point in our DFT code, with a search for lower electronic states (162 atoms): 334 s on 16 vCPUs (Intel Xeon Platinum 8488C).", "a run of our DFT code that needed more memory (162 atoms): 677 s on 16 vCPUs (Intel Xeon).", "HSE06-D3(BJ) single point in our DFT code, with a search for lower electronic states (162 atoms): 2,375 s on 32 vCPUs (AMD EPYC 9755).", "rev-vdW-DF2 single points on 3 structures in our DFT code, with a search for lower electronic states (162 atoms): 2,165 s on 16 vCPUs (Intel Xeon).", "RPBE single points on 3 structures in our DFT code, with a search for lower electronic states (162 atoms): 1,139 s on 16 vCPUs (Intel Xeon).", "HSE06-D3(BJ) single points on 3 structures in our DFT code, with a search for lower electronic states (162 atoms): 5,944 s on 32 vCPUs (AMD EPYC 9755).", "r²SCAN+rVV10 force constants by finite differences in our DFT code, 4 runs (160 to 162 atoms): 1,757 to 6,211 s each on 16 vCPUs (AMD EPYC, Intel Xeon).", "r²SCAN+rVV10 force constants by finite differences in our DFT code (2 atoms): 42 s on 8 vCPUs (AMD EPYC 9755).", "single points of a molecule or a capped cluster in HSE06-D3(BJ), ωB97M-V, r²SCAN+rVV10, in a triple-zeta basis, in our DFT code, 4 runs (2 to 25 atoms): 8 to 106 s each on 8 vCPUs (Intel Xeon)."]}